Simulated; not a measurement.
{"formula": "Mg2TeSe", "space_group": "I-42d", "property": "point defect", "of": {"defect": "N on Te's site"}, "method": {"name": "r²SCAN+rVV10 supercell at one k-point, searched from several starting structures in PBEsol, corrected for its size, and set against HSE06's band edges", "program": "VASP 6.6.1, with our DFT code for the band edges and the permittivity, and pydefect 0.10.1 for the correction", "known_error": "Twenty-four acceptors' levels were 0.26 eV from measured ones on average, and mostly too deep; formation energies were 0.5 eV off for Schottky and Frenkel pairs, nearly all in halides, and a like calculation of neutral oxygen vacancies was 0.8 eV off."}, "notes": ["Charges from +1 to −1 were calculated, in a supercell of 48 atoms whose images lie 11.6 Å apart. There, at one mean-value k-point, away from Γ, VASP relaxed eight defect structures with PBEsol, and then, with r²SCAN+rVV10, the best at each charge that the defect held. A relaxation stops, often at its first step in the second functional, once it is predicted to gain under 4 meV more in the first or 8 meV in the second, and that gain is counted. One that runs out of steps may have up to 50 meV left. The size correction (after Kumagai and Oba) uses a static permittivity of 7.0 to 7.1 by axis.", "The band edges are HSE06's, by our DFT code, 3.3 eV apart. Aligned by the mean electrostatic potential, HSE06's valence-band top lies 0.29 eV below r²SCAN+rVV10's, and its conduction-band bottom 0.01 eV below r²SCAN+rVV10's, whose gap is 2.98 eV with the supercell's settings. These values leave out spin–orbit coupling, which narrows the ground state's gap by 0.17 eV. Unless it is said below, a deep level stays put while those edges move, so its depth changes by that edge's shift.", "Only the nearest neighbours are listed, so longer bonds may be left out.", "The remaining notes are on the crystal's structure and ground state.", "The gap in r²SCAN+rVV10 is typically 20 to 30% too narrow, by our tests.", "With spin–orbit coupling a gap in r²SCAN+rVV10 is usually too narrow, so it needn't be nearer the real one than the gap without."], "caution": "Some of these results are doubtful; see the notes after them.", "structure": {"cell": {"a": 6.189, "c": 12.314}, "sites": [["Mg", "8d", 0.2773, 0.25, 0.125], ["Te", "4a", 0, 0, 0], ["Se", "4b", 0, 0, 0.5]], "relaxed_in": "r²SCAN+rVV10", "starting_structure": "a calculated one from the Alexandria database"}, "values": {"stable_charges": null, "transition_levels": null, "formation_energy_with_fermi_level_at_valence_band_top_eV": null, "formation_energy_with_fermi_level_in_mid_gap_eV": null}, "ground_state": {"method": "r²SCAN+rVV10", "program": "our DFT code", "energy_above_hull_meV_per_atom": 22, "magnetic_order": "none"}, "notes_on_the_results": {"notes": ["The defect's levels aren't settled, since at a charge of +1 the whole cell rearranged. Started from the same rearrangement, the perfect supercell gains nothing that matters in PBEsol, so the rearrangement is the defect's own, and reaches too far for this cell.", "The study goes on without counting those runs of the defect, so none of the numbers below is settled. That leaves no calculated state at a charge of +1, though one there may be stable. It may lie far lower, so any formation energy below may be far too high, and any charge beyond those that were calculated is a guess. As the Fermi level rises through the gap, the defect's charge goes from 0 to −1. (0/−1) lies 0.74 eV above the valence-band top and 2.52 eV below the conduction-band bottom: its hole traps itself on a pair of Te that were 4.48 Å apart. That comes from the closed shell's own orbital, counted from the band edge, which avoids the self-interaction that spreads such a carrier. This level moves with that edge, so HSE06's shift is no part of its depth.", "At a charge of −1, it has 4 Mg at 2.05 Å, where Te had 4 Mg at 2.78 Å, and 4 Mg atoms have moved 0.7 Å towards the defect's site. At a charge of 0 the defect has the trapped hole. It is shared by two Te, which close from 4.48 to 3.94 Å and hold 56% and 24% of its orbital.", "Formation energy, not settled: 1.65 eV with the Fermi level in mid-gap (2.54 eV at the valence-band top and 0.01 eV at the conduction-band bottom), under the conditions of growth that favour the defect most, with chemical potentials, counted from the elements at 0 K, of −1.03 eV for N and −1.14 eV for Te, in equilibrium with N₂ gas at 1000 K and 1 bar, solid MgTe from the Materials Project and solid Mg₃N₂ from the Materials Project. These energies put the crystal 22 meV per atom above its competing phases of other formulas, which is within the functional's error, so it is taken as level with them, which narrows the chemical potentials' range or fixes them.", "At a charge of 0 the defect can capture an electron from the conduction-band bottom, which frees 2.52 eV. Its luminescence isn't settled, since its levels aren't, so these numbers are only for information. The atoms then move, by 5.7 amu^½ Å in mass-weighted distance, and give 0.73 eV to phonons, so the emission peaks at 1.80 eV. Of that relaxation, 0.15 eV is the correction for the cell's size, mostly for the ions' polarisation beyond it. The motion and its forces are only those within the cell. By the forces that set off that motion, the phonons' mean energy is 22 meV, and so the Huang–Rhys factor is 33. That makes the band 0.30 eV wide at half its height in the cold, and 0.47 eV at 300 K. The two states' parabolas cross 1.1 eV up, which is the classical barrier to capture without light. Any error in HSE06's gap passes into these energies.", "At a charge of +1 at least one starting structure didn't settle, or rearranged the whole cell, and is left out.", "These further numbers aren't settled. A state at a charge of +1 isn't counted, since the whole cell rearranged. If it is counted, then by r²SCAN+rVV10's own states, at +1 and −1, without the trapped one, (+1/−1) lies 0.05 eV above the valence-band top.", "The remaining notes are on the crystal's structure and ground state.", "An estimate puts this formula's other structure higher. It rests on a stored DFT result in our DFT code's r²SCAN, shifted by a fit to the scale of our DFT code's r²SCAN+rVV10. Only the shift depends on a structure that a learned potential relaxed."]}, "run_times": {"this_property": ["Our DFT code, r²SCAN single point, 2 runs (8 atoms): 7 s (36 k-points) and 9 s (144 k-points) on 4 vCPUs (AMD EPYC).", "Our DFT code, r²SCAN single point with band energies, 3 runs (8 atoms): from 10 s (36 k-points, bands at 9 k-points) to 12 s (36 k-points, bands at 49 k-points) on 4 vCPUs (AMD EPYC), summing to 33 s.", "Our DFT code, HSE06 single point with band energies (8 atoms, 3×3×3 k-mesh, bands at 2 k-points): 22 s on 16 vCPUs (AMD EPYC).", "Our DFT code, r²SCAN DFPT Γ-point phonons, permittivity and Born charges with their ground state (8 atoms, 36 k-points, further k-points of its own for the field's response): 87 s on 4 vCPUs (AMD EPYC).", "pydefect, finite-size charge corrections, 17 runs: 2 to 4 s each on 4 vCPUs (AMD EPYC), summing to 45 s.", "Its runs, timed or not, include those on the perfect crystal, and any on an element, but not those behind its hull of competing phases."]}}